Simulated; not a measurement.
{"formula": "ScPdCuAl", "space_group": "F-43m", "property": "plasma frequency and Fermi velocity", "method": {"name": "r²SCAN", "program": "The DFT code and BoltzTraP2 26.3.1", "known_error": "In our tests on 28 metals, its plasma frequencies missed the measured ones by 13% in the median and were mostly too high, most of all in the magnets Fe and FeSn, at 1.7 and 2.6 times the measured."}, "notes": ["BoltzTraP2 interpolated the bands from 120 irreducible k-points. The sums over the Fermi surface are at 300 K, without spin–orbit coupling. The plasma frequency is Drude's, unscreened. All electrons are taken to have one mean free path λ, which isn't calculated. Correlations that make electrons heavier are left out."], "values": {"plasma_frequency_eV": 5.35, "rms_fermi_velocity_1e5_m_per_s": 5.88, "resistivity_times_mean_free_path_1e-16_ohm_m2": 10.4}, "structure": {"cell": {"a": 6.267}, "sites": [["Sc", "4a", 0, 0, 0], ["Pd", "4c", 0.25, 0.25, 0.25], ["Cu", "4d", 0.75, 0.75, 0.75], ["Al", "4b", 0.5, 0.5, 0.5]], "relaxed_in": "r²SCAN", "starting_structure": "a calculated one from the Open Quantum Materials Database"}, "ground_state": {"method": "r²SCAN", "program": "dft", "energy_above_hull_meV_per_atom": 21, "magnetic_order": "none"}, "notes_on_the_results": {"notes": ["On their own k-mesh, these sums have 0.49 states per eV and atom at the Fermi level."]}, "run_times": {"this_property": ["r²SCAN single point with band energies, 3 runs (4 atoms, 9×9×9 k-mesh): from 7 s (bands at 56 k-points) to 16 s (bands at 320 k-points) on 4 vCPUs (AMD EPYC), summing to 32 s.", "BoltzTraP2, band interpolation and Boltzmann transport, 2 runs (4 atoms, 4 bands): 7 s (120 irreducible k-points) and 8 s (56 irreducible k-points) on 4 vCPUs (AMD EPYC).", "Together these used 3.1 vCPU-minutes."]}}